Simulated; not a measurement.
{"material": "amorphous Sb₁₆Te₇₆Se₈", "nominal_atomic_percent": {"Sb": 16.0, "Se": 8.0, "Te": 76.0}, "how_its_cells_were_made": "A learned potential (a NEP) cooled 6 melts of about 100 atoms (starting temperature 1200 K) at 0.7 to 2.1 K/ps, under 0.3 GPa, and another, PET-MAD, annealed them. VASP, in r²SCAN+rVV10 without spin, then relaxed each glass's atoms and volume at 0 K. The melts were cooled under a load, which was chosen to bring six trial glasses near their measured densities. So fast a quench leaves more disorder than a real glass has, and the composition may really crystallise or unmix.", "cells": 6, "density": {"method": "The volume that VASP's r²SCAN+rVV10 gave after the learned potential's quench.", "known_error": "It was about 4% under the measured density in 32 chalcogenide glasses and films.", "g_per_cm3": 5.81}, "thermal_conductivity": {"method": "Calculated by the harmonic theory of Allen and Feldman, in r²SCAN+rVV10 without spin, by our plane-wave PAW DFT code. That relaxed each cell's atoms again at its volume, to 0.003 eV/Å, and found its force constants by perturbation theory, at 300 eV and Γ. They were interpolated to 4×4×4 wavevectors, with the long-ranged forces of the Born charges. Those forces are left out in cells 1, 2, 3, 5 and 6, where the filled and empty levels at that k-point, which may be a defect's, lie within 0.5 eV, and the levels there are smeared by 0.05 eV. A mode's diffusivity sums its couplings to the others by the heat flux, and we gave that sum's delta function a Gaussian's standard deviation of 0.26 meV, which is four spacings of the lower half of the modes. The modes have Bose–Einstein statistics, and the structure is frozen at every temperature. Anharmonicity, the long free paths of sound waves, any electrons' heat and a film's interfaces are left out.", "known_error": "It usually reads low, and it failed its check on changes. For about 35 chalcogenide glasses and films at room temperature, it gave a median of about 0.75 of the measured value, and 0.6 to 1.15 for eight in ten. Most bulk selenides read about 0.7, as did Ge₂Sb₂Te₅, the best-measured film, while one laboratory's films and two Te-rich glasses mostly read high. It followed the changes among bulk Ge–Ga–Se glasses, but among like tellurides it did worse than assuming none. Other temperatures are unchecked, and many such glasses soften or crystallise below 600 K.", "numerical_tests": "In tests on about ten chalcogenide cells, another k-point moved the value at 300 K by up to 4%, and the recommended 500 eV by about 1% at most. Leaving out the Born charges' forces lowered it by 2 to 6%. VASP's force constants, with our own sum, gave 7% more in one cell. Twice the atoms moved GeSe₂'s by −1 ± 3%.", "cautions": ["Some of these results are doubtful; see the notes after them."], "at_300_k_w_per_m_k": 0.158, "its_standard_error_over_the_cells": 0.006, "by_cell_at_300_k_w_per_m_k": {"1": 0.165, "2": 0.151, "3": 0.178, "4": 0.137, "5": 0.154, "6": 0.165}, "thermal_diffusivity_at_300_k_mm2_per_s": 0.137, "by_temperature_w_per_m_k": {"100 K": 0.149, "150 K": 0.155, "200 K": 0.157, "250 K": 0.158, "300 K": 0.158, "400 K": 0.159, "500 K": 0.159, "600 K": 0.159}, "notes_on_the_results": {"cautions": ["In cells 1, 2, 3, 5 and 6, some interpolated modes away from Γ are imaginary, and are left out.", "In cell 1, halving or doubling the Gaussian changes the value at 300 K by 20%.", "In cell 1, halving or doubling the Gaussian changes the value at 100 K by 21%."]}}, "minimum_thermal_conductivity": {"method": "Cahill and Pohl's formula, for comparison, with the speeds of sound from Voigt's averages of VASP's r²SCAN+rVV10 elastic constants. For those a learned potential proposed how the ions follow a strain.", "known_error": "It reads high. For about 35 chalcogenides, the value at 300 K was a median 1.3 times the measured one, and 1.1 to 2.1 for eight in ten. Such cells' Young's moduli average about 14% under the measured ones, so the speeds are probably a little low.", "longitudinal_and_transverse_speeds_km_per_s": [2.21, 1.15], "at_300_k_w_per_m_k": 0.23, "at_high_temperature_w_per_m_k": 0.23}, "thermodynamics": {"method": "Our harmonic sums over the same r²SCAN+rVV10 modes of our DFT code, at constant volume.", "known_error": "They weren't checked against measurements. They leave out anharmonicity, expansion, the glass transition and the configurational entropy.", "heat_capacity_j_per_g_k": {"100 K": 0.173, "150 K": 0.188, "200 K": 0.194, "250 K": 0.197, "300 K": 0.199, "400 K": 0.201, "500 K": 0.201, "600 K": 0.202}, "vibrational_entropy_at_300_k_j_per_k_and_mole_of_atoms": 51.0, "zero_point_energy_mev_per_atom": 16.5}, "vibrations": {"method": "Our sums over the same harmonic r²SCAN+rVV10 modes and Allen–Feldman diffusivities of our DFT code, with the cells pooled. A participation ratio is 1 where all atoms share a mode's energy equally.", "known_error": "They weren't checked against measurements. In four cells of various glasses, VASP's wavenumbers agreed within about 5 cm⁻¹ (root mean square). So small a cell describes the lowest band poorly, and overstates a localised mode's participation ratio.", "columns": ["per cent of the modes", "their mean diffusivity in mm²/s", "per cent of the conductivity at 300 K", "their mean participation ratio at Γ", "per cent of the infrared intensity at Γ, by the Born charges of cell 4"], "by_wavenumber_per_cm": {"0 to 20": [4.0, 0.512, 15.2, 0.44, 1.1], "20 to 40": [13.6, 0.263, 26.5, 0.52, 6.5], "40 to 60": [17.1, 0.181, 22.9, 0.49, 9.0], "60 to 80": [16.2, 0.132, 15.7, 0.43, 15.4], "80 to 100": [11.4, 0.09, 7.5, 0.31, 12.3], "100 to 120": [8.5, 0.068, 4.2, 0.22, 15.2], "120 to 140": [8.7, 0.056, 3.5, 0.23, 15.2], "140 to 160": [10.5, 0.044, 3.3, 0.22, 9.8], "160 to 180": [7.4, 0.022, 1.1, 0.13, 10.2], "180 to 200": [1.4, 0.004, 0.0, 0.03, 3.7], "200 to 220": [1.2, 0.001, 0.0, 0.03, 1.2], "220 to 240": [0.2, 0.0, 0.0, 0.02, 0.3]}}, "notes_on_the_results": {"remarks": ["3 of the 6 melts showed Bragg peaks at first, and ended amorphous only when cooled again, faster."]}, "run_times": ["r²SCAN+rVV10 relaxation, perturbation theory and Allen–Feldman sums in our DFT code, 5 runs (100 atoms): 3,373 to 4,099 s each on 16 vCPUs (AMD EPYC).", "r²SCAN+rVV10 relaxation, perturbation theory with a field and Allen–Feldman sums in our DFT code (100 atoms): 4,824 s on 16 vCPUs (Intel Xeon)."]}